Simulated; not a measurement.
{"formula": "KLuO2", "space_group": "R-3m", "property": "effective masses", "method": {"name": "r²SCAN without spin–orbit coupling or phonons, as the bare bands' conductivity masses, averaged over each edge's carriers at 300 K", "program": "The DFT code and BoltzTraP2 26.3.1", "known_error": "In our tests against HSE06 with spin–orbit coupling, r²SCAN's mean masses were 8% off for the electrons of 12 semiconductors and 13% off for the holes of nine, which were mostly too light."}, "notes": ["A carrier's mass is the harmonic mean over directions.", "The distance to the next band is the least at one k-point, among the states within 0.1 eV of the edge.", "r²SCAN puts lutetium's filled 4f level too high, so it may form the valence top here or mix into it, where a real crystal's doesn't.", "Coordinates of k are in the reciprocal axes of the conventional cell.", "The remaining notes are on the crystal's structure and ground state.", "The gap in r²SCAN is typically 20 to 30% too narrow, by our tests."], "caution": "Some of these results are doubtful; see the notes after them.", "structure": {"cell": {"a": 3.371, "c": 18.539}, "sites": [["K", "3a", 0, 0, 0], ["Lu", "3b", 0, 0, 0.5], ["O", "6c", 0, 0, 0.2281]], "relaxed_in": "r²SCAN", "starting_structure": "a calculated one from the Materials Project"}, "values": {"electron_mass_mₑ": 0.64, "electron_masses_by_direction_mₑ": {"in the ab plane": 0.63, "along c": 0.65}, "electron_density_of_states_mass_mₑ": 1.5, "effective_density_of_conduction_states_at_300_K_per_cm3": 4.4e+19, "conduction_bottom_at": "zone-boundary point k = (0, 0.5, 1)", "distance_to_the_next_conduction_band_eV": 2.03, "hole_mass_mₑ": 1.7, "hole_masses_by_direction_mₑ": {"in the ab plane": 1.2, "along c": 12}, "hole_density_of_states_mass_mₑ": 3.5, "effective_density_of_valence_states_at_300_K_per_cm3": 1.7e+20, "valence_top_at": "Γ", "distance_to_the_next_valence_band_eV": 0.0}, "ground_state": {"method": "r²SCAN", "program": "dft", "energy_above_hull_meV_per_atom": 0, "magnetic_order": "none"}, "notes_on_the_results": {"notes": ["Two bands meet at the valence top, to within 5 meV.", "HSE06 puts the conduction bottom at Γ, so the electrons' masses may differ from these."]}, "run_times": {"this_property": ["r²SCAN single point with band energies, 5 runs (4 atoms, 196 k-points): from 5 s (bands at 98 k-points) to 8 s (bands at 320 k-points) on 4 vCPUs, summing to 35 s.", "BoltzTraP2, band interpolation and Boltzmann transport (4 atoms, 4 bands, 585 irreducible k-points): 9 s on 4 vCPUs (AMD EPYC).", "Together these used 2.9 vCPU-minutes."]}}